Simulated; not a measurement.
{"formula": "SrCuF6", "space_group": "P-1", "property": "band gap and magnetic moments under pressure", "method": {"name": "r²SCAN, from cells of slightly less and more volume with the shape and atoms relaxed, at 0 K", "program": "dft", "known_error": "In our tests of r²SCAN on nine mostly stiff crystals without moments, the gap's dE/d ln V was on average 1.0 eV from the measured one and its dE/dP 7 meV per GPa, though a soft crystal's error per GPa can be many times that, and those tests say nothing of a magnet's slopes."}, "notes": ["The remaining notes are on the crystal's structure and ground state.", "r²SCAN can choose the wrong magnetic order, or give one to a crystal that really has none."], "caution": "Some of these results are doubtful; see the notes after them.", "structure": {"cell": {"a": 4.485, "b": 4.69, "c": 5.968, "alpha": 103.17, "beta": 127.47, "gamma": 81.5}, "sites": [["Sr", "1a", 0, 0, 0], ["Cu", "1g", 0, 0.5, 0.5], ["F", "2i", 0.0857, 0.5636, 0.2605], ["F", "2i", 0.2939, 0.1839, 0.5568], ["F", "2i", 0.3961, 0.7477, 0.8227]], "relaxed_in": "r²SCAN", "starting_structure": "a calculated one from the Alexandria database"}, "values": {"gap_slope_with_pressure_meV_per_GPa": -6.1, "gap_slope_with_log_volume_eV": 0.3, "least_direct_gap_slope_with_log_volume_eV": 0.0, "log_moment_slope_with_log_volume": -0.14, "hydrostatic_bulk_modulus_GPa": 49.0}, "ground_state": {"method": "r²SCAN", "program": "dft", "energy_above_hull_meV_per_atom": 0, "band_gap_eV": 0.33, "magnetic_order": "antiferromagnetic"}, "notes_on_the_results": {"notes": ["With 1% less and more volume (steps of 0.01 in ln V), and the shape and atoms relaxed, in the same magnetic order, the pressure changes by +0.50 and −0.47 GPa, which is a bulk modulus of 49.0 GPa. Each 1% of volume changes a by 0.26%, b by 0.33% and c by 0.25%, and the angles too.", "The r²SCAN gap changes by −3 meV when squeezed and by +3 meV when stretched, so dE/d ln V is 0.30 eV and dE/dP is −6.1 meV per GPa.", "The least direct gap changes by 0 meV when squeezed and by 0 meV when stretched, so its dE/d ln V is 0.00 eV and its dE/dP is 0.1 meV per GPa.", "The integral of the spin density's size, which is 0.14 μB per atom, changes by +0.16% when squeezed and by −0.11% when stretched, so d ln m/d ln V is −0.14.", "A slope of under 1 eV in the volume is within the method's error, so even its sign is unsure.", "The remaining notes are on the crystal's structure and ground state.", "The crystal's relaxation moved far from the starting structure.", "Without a U, the gap in r²SCAN of a compound with moments on an open d shell can be several times too narrow."]}, "run_times": {"this_property": ["r²SCAN relaxation in a fixed cell, 11 runs (16 atoms, 224 k-points, spin-polarised): from 30 s (2 steps) to 65 s (5 steps) on 16 vCPUs (AMD EPYC), summing to 9.0 min.", "r²SCAN single point with band energies, 3 runs (16 atoms, 224 k-points, bands at 89 k-points, spin-polarised): 21 to 23 s each on 16 vCPUs (AMD EPYC), summing to 67 s.", "Together these used 2.7 vCPU-hours."]}}